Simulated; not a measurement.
{"formula": "Rb4CaF5", "space_group": "I4/m", "property": "relaxed structure and formation energy", "method": {"name": "r²SCAN", "program": "dft", "known_error": "On oxides and halides in our tests, it missed measured formation enthalpies by 0.07 eV per atom and volumes by 1% on average. Its competing phases and elements may have used any of our builds. Put on one zero, their energies agreed within 0.13 meV per atom in nine of ten, but about one magnetic run in fifty ended in another state."}, "notes": ["A learned potential took the relaxation's first steps, and DFT finished it. No distortion of lower symmetry was looked for, except any that an order of spins or orbitals brings, so the crystal may be unstable against one.", "The hull is built from a list of measured and predicted phases of these elements, in the same method. Most of those were relaxed by a learned potential and then loosely by DFT, which in a few left the potential's cell as it was.", "The states at the Fermi level are averaged over about 0.1 eV.", "A label such as F1 counts that element's sites, in the structure's order.", "The formation energy is relative to bcc Rb, fcc Ca and F₂ molecules.", "Our list of phases has no other structure of this formula, so none was compared."], "structure": {"cell": {"a": 10.702, "c": 4.418}, "sites": [["Rb", "8h", 0.2412, 0.4088, 0], ["Ca", "2a", 0, 0, 0], ["F", "2b", 0, 0, 0.5], ["F", "8h", 0.1093, 0.1804, 0]], "relaxed_in": "r²SCAN", "before_relaxation": {"source": "a calculated one from the Alexandria database", "space_group": "I4/m", "cell": {"a": 10.822, "c": 4.492}, "sites": [["Rb", "8h", 0.2383, 0.4092, 0], ["Ca", "2a", 0, 0, 0], ["F", "2b", 0, 0, 0.5], ["F", "8h", 0.1128, 0.1789, 0]]}}, "values": {"formation_energy_eV_per_atom": -2.967, "energy_above_hull_meV_per_atom": 41, "cohesive_energy_eV_per_atom": 3.91, "band_gap_eV": 0.0, "states_at_fermi_level_per_eV_per_atom": 0.12, "unenhanced_sommerfeld_coefficient_mJ_per_K2_per_mol_of_atoms": 0.28, "density_g_per_cm3": 3.13, "volume_Å3_per_atom": 25.3, "magnetic_order": "none", "dimensions_of_bonding": 3, "is_polar": false, "nearest_neighbours_Å": {"Ca–F": 2.21, "Rb–F": 2.82}, "neighbours": {"Rb": "6 F at 2.82 to 3.19 Å", "Ca": "6 F (2 at 2.21 and 4 at 2.26 Å) [CaF₆ octahedron]", "F1": "2 Ca at 2.21 Å (180° apart) and 4 Rb at 2.94 Å", "F2": "1 Ca at 2.26 Å and 5 Rb (1 at 2.82, 2 at 2.89 and 2 at 3.19 Å)"}, "shortest_distances_of_other_pairs_Å": {"Rb–Ca": 3.68}, "lowest_mixture_of_other_formulas": [{"formula": "RbCaF3", "space_group": "Pm-3m", "share_of_atoms": 0.5, "formation_energy_eV_per_atom": -3.72, "structure_is_from": "the Materials Project"}, {"formula": "RbF", "space_group": "Fm-3m", "share_of_atoms": 0.4, "formation_energy_eV_per_atom": -2.87, "structure_is_from": "the Materials Project"}, {"formula": "Rb", "share_of_atoms": 0.1}], "energy_above_that_mixture_meV_per_atom": 41}, "notes_on_the_results": {"notes": ["Through its 6 F, Ca shares corners with 2 Ca (Ca–F–Ca 180°). That count leaves out Rb.", "The relaxed crystal is itself among the listed phases, one from Alexandria.", "No moments survive from a start with parallel spins."]}, "run_times": {"relaxation_and_ground_state": ["The learned potential PET-MAD, first guess at the structure, which DFT may not use (10 atoms): 15 s on 4 vCPUs (Intel Xeon).", "r²SCAN single point, 2 runs (10 atoms): 6 s (45 k-points, spin-polarised) and 17 s (375 k-points) on 4 vCPUs.", "r²SCAN relaxation (10 atoms, 160 k-points, 5 steps): 8 s on 16 vCPUs (AMD EPYC).", "r²SCAN single point, 2 runs (10 atoms, 160 k-points, light settings): 11 s (spin-polarised) and 21 s on 4 vCPUs (Intel Xeon).", "r²SCAN single point with band energies (10 atoms, 180 k-points, bands at 166 k-points): 15 s on 4 vCPUs (AMD EPYC 9R45).", "Together these used 7.8 vCPU-minutes."]}}